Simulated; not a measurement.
{"formula": "Cs3U3SnSe8", "space_group": "R-3m", "property": "magnetic ground state among collinear orders", "method": {"name": "r²SCAN+rVV10", "program": "dft", "known_error": "On compounds of Ce, Yb and the actinides in our tests, it told rightly whether a magnet has a net moment or is an antiferromagnet in 29 of 41, and gave moments to 30 of 43 that have no magnetic order. Its competing phases and elements may have used any of our builds. Put on one zero, their energies agreed within 0.13 meV per atom in nine of ten, but about one magnetic run in fifty ended in another state."}, "notes": ["The moments are spins alone, and a site's is that within a sphere whose radius is about 0.4 of its atom's shortest bond.", "A label such as Se1 counts that element's sites, in the structure's order.", "The values with spin–orbit coupling rest on a further run, with no atom moved and the spins started along c. All the others leave it out. A small change in an actinide's spin doesn't show that the coupling matters little.", "The polarisation is averaged over about 0.1 eV.", "A partly filled 5f shell has several states in r²SCAN, and a calculation can end in one that is up to 0.1 eV per atom above the lowest, with another gap and another ranking of the magnetic orders.", "The moments on uranium are the spins alone, without the orbital moment, which opposes the spin and is usually as large or larger. The real moments on uranium, and their order, may be quite different, or they may vanish.", "r²SCAN+rVV10 can give a metal moments that are too large, or that the real one lacks, and can choose the wrong order."], "caution": "Some of these results are doubtful; see the notes after them.", "structure": {"cell": {"a": 8.538, "c": 24.927}, "sites": [["Cs", "9d", 0.5, 0, 0.5], ["U", "9e", 0.5, 0, 0], ["Sn", "3a", 0, 0, 0], ["Se", "6c", 0, 0, 0.271], ["Se", "18h", 0.1592, 0.8408, 0.6049]], "relaxed_in": "r²SCAN+rVV10", "starting_structure": "a calculated one from the Alexandria database"}, "values": {"magnetic_order": "ferromagnetic", "kind_of_order_is_decided_in_this_method": false, "net_moment_μB_per_formula_unit": 7.0, "magnetisation_T": 0.16, "site_moments_μB": {"U": 2.25, "Se1": -0.06, "Se2": -0.07}, "spin_polarisation_at_fermi_level_percent": 100, "whole_band_gap_of_the_insulating_spin_eV": 1.69, "with_spin_orbit": {"sizes_of_spin_moments_μB": {"U": 2.11}, "net_spin_moment_μB_per_formula_unit": 6.67}, "without_it_on_the_same_k_points": {"sizes_of_spin_moments_μB": {"U": 2.25}, "net_spin_moment_μB_per_formula_unit": 7.0}, "list_of_orders": [{"order": "spins opposed in none of the U–U pairs at 4.27 Å and all at 8.67 Å", "energy_meV_per_magnetic_atom": -0.1}, {"order": "parallel spins", "energy_meV_per_magnetic_atom": 0}, {"order": "spins opposed in 1/3 of the U–U pairs at 4.27 Å and 1/3 at 8.67 Å", "energy_meV_per_magnetic_atom": 50}, {"order": "spins opposed in 1/3 of the U–U pairs at 4.27 Å and 5/6 at 8.67 Å", "energy_meV_per_magnetic_atom": 50}]}, "ground_state": {"method": "r²SCAN+rVV10", "program": "dft", "energy_above_hull_meV_per_atom": 5}, "notes_on_the_results": {"notes": ["By their coarse meshes of k-points, the list's energies can be several meV off.", "The magnetic order is undecided, since the lowest states are too close to rank with confidence. One of them has opposed spins and no net moment, and the values are for another.", "No state is clearly lower than this one, of those found from seven collinear starts. The list's distances and energies, per U, are from rougher runs with fewer k-points, on the structure relaxed from parallel spins. With the full k-points, and relaxed only where that promised a gain, the best other state lies 0.1 meV per U lower. That is so slight that parallel spins are shown by convention. The list leaves out further states, from +56 up.", "It is a half-metal, with its gap in the minority spin. r²SCAN puts the filled 5f levels of uranium too high and the empty ones too low, which can close a gap, and then makes its magnetic order and spin polarisation unreliable."]}}